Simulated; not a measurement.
{"formula": "Be2Am2GeO7", "space_group": "P-42_1m", "property": "band gap", "method": {"name": "HSE06, without phonons or spin–orbit coupling", "program": "our DFT code", "known_error": "We have no test on such magnets, and in our tests on four magnetic dioxides of actinides HSE06 missed the measured gap by 0.3 eV on average."}, "notes": ["With americium this gap may depend on the code: in our one test, of its diiodide, VASP's was 0.4 eV narrower than our DFT code's.", "HSE06 with spin–orbit coupling isn't set up here for magnets.", "Spin–orbit coupling, which is left out, splits a partly filled f shell, and may change this gap markedly.", "The remaining notes are on the crystal's structure and ground state.", "Nearly all the compounds of Am from which the hull is built are copies of like elements' compounds, so a missing competing phase is likelier than usual.", "A partly filled 5f shell has several states in r²SCAN, and a calculation can end in one that is up to 0.1 eV per atom above the lowest, with another gap and another ranking of the magnetic orders. In our tests against measurement, r²SCAN bound trivalent americium too weakly, by about 0.8 eV for each Am atom, and tetravalent by 0.4. So it can make americium divalent where it really isn't.", "The ground state's moments on americium are the spins alone, without the orbital moments that spin–orbit coupling brings. In trivalent americium, the usual kind, the orbital moment cancels the spin, so americium may really have no moment.", "r²SCAN puts the filled 5f levels of americium too high and the empty ones too low, so the real gap may be much wider than r²SCAN's, as it was by 1.5 to 2 eV in our tests of three dioxides.", "The ground state's two gaps alone don't show whether spin–orbit coupling has inverted the bands.", "r²SCAN can choose the wrong magnetic order, or give one to a crystal that really has none."], "caution": "The crystal's structure or ground state is in some doubt; see the notes after the results.", "values": {"band_gap_eV": 3.15, "gap_type": "direct", "valence_top_at": "Z", "conduction_bottom_at": "Z", "least_direct_gap_eV": 3.15, "band_gap_with_spin_orbit_eV": null}, "structure": {"cell": {"a": 7.563, "c": 4.895}, "sites": [["Be", "4e", 0.1341, 0.6341, 0.0408], ["Am", "4e", 0.3405, 0.8405, 0.4999], ["Ge", "2a", 0, 0, 0], ["O", "2c", 0, 0.5, 0.1731], ["O", "4e", 0.142, 0.642, 0.7181], ["O", "8f", 0.077, 0.826, 0.2032]], "relaxed_in": "r²SCAN", "starting_structure": "a guess, made by putting other elements into another crystal's structure, with its cell estimated from like compounds, by learned potentials and a fit to DFT's volumes"}, "ground_state": {"method": "r²SCAN", "program": "our DFT code", "energy_above_hull_meV_per_atom": 0, "band_gap_eV": 0.56, "band_gap_with_spin_orbit_eV": 0.22, "magnetic_order": "ferromagnetic", "kind_of_order_is_decided_in_this_method": false}, "notes_on_the_results": {"notes": ["Both edges belong to the majority spin.", "The conduction bands are as low at Γ, to within 0.01 eV.", "The remaining notes are on the crystal's structure and ground state.", "The magnetic order is undecided, since the lowest states are too close to rank with confidence.", "The gap depends on the order: in r²SCAN and on the same k-points, another state, with a net moment of 6.0 μB per formula unit, has a gap that is 0.09 eV wider."]}, "run_times": {"this_property": ["Our DFT code, HSE06 single point with band energies, 2 runs (24 atoms, 45 k-points, bands at 5 k-points, spin-polarised): 5.5 to 10 min each on 16 vCPUs.", "Our DFT code, PBEsol+U single point, 2 runs (24 atoms, 8 k-points, spin-polarised): 24 to 48 s each on 4 vCPUs (Intel Xeon).", "Our DFT code, PBEsol+U search for the lowest filling of the orbitals (24 atoms, 8 k-points, spin-polarised, light settings): 8.2 min on 4 vCPUs (Intel Xeon).", "Together these used 4.8 vCPU-hours."]}}